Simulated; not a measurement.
{"material": "amorphous SiO₂/largely crystalline HfO₂ with an oxide layer of 75% Dy and 25% Ge", "family": "dipole layers between amorphous silica and largely crystalline hafnia", "design": {"dopant": "Ge", "codopant": "Dy", "share": 75}, "added_cations_1e14_per_cm2": {"Dy": 5.44, "Ge": 1.81}, "method": "Learned potentials made this structure. NEP89 quenched the two films, and PET-MAD relaxed them, and then, with every mass set to 25 u, melted the middle of the stack at 5000 K, held it at 3200 K for 4.5 ps, cooled it to 1400 K in 9 ps and then to 100 K, and relaxed it. r²SCAN in our DFT code at 500 eV (PAW, Γ point, dipole correction) then relaxed it for up to 12 steps, towards 0.12 eV/Å. Atoms tagged 0 stayed where the potentials put them, and those tagged 2 moved as one body. The undoped stacks' and crystalline oxides' values were calculated beforehand in our DFT code, with the same PAW files. A threshold shift is the vacuum step of a blank, which is the same stack with a layer of HfO₂, less this stack's. The learned potential is poor for open 4f shells, so it melted Y in place of Dy, and only the DFT relaxation tells the two apart. There Dy is trivalent, with its 4f electrons held in the core, so their levels are left out of the gap.", "check_against_measurements": "This method missed its check: for six elements, differences between mean shifts were 0.32 V off, where 0.25 was allowed and predicting no change gives 0.44. That supports a large change's direction, and not its size. The other quantities are unchecked. Measured with Dy alone, in other stacks: about −0.25 V from a 1 nm cap, of which an unknown share reached the interface (Van Elshocht et al., Journal of Vacuum Science and Technology B 27, 209, 2009). No measured shift was compared for Ge.", "limits": "There is no silicon channel, gate metal or fixed charge, and the layer was put at the interface by hand. The potentials have no explicit long-range electrostatics. PET-MAD's energies favour large dipoles more than r²SCAN's do, so it probably exaggerates differences between layers. The slab's free faces can set its gap. The melt's height is fixed by an assumed volume for each oxide, which the added thickness mostly repeats.", "note": "This is one small glass. Its step scatters from glass to glass by 0.6 to 1.2 V, depending on the layer, so only the mean of many is a prediction. A state's shares are as our DFT code divides it among the atoms, and another division would give other shares.", "caution": "Some of these results are doubtful; see the notes after them.", "zero_of_the_shifts": "The blank only adds HfO₂ to HfO₂, which should shift nothing, yet its vacuum step lies 0.26 ± 0.05 V from that of the stack with no layer, for an unknown cause. So the zero of these shifts is unsure by about that much, and those from the blank were mostly more negative than the measured ones.", "threshold_shift_of_all_cells_V": {"mean": -0.312, "standard_error": 0.073, "cells": 125, "mean_from_the_stack_with_no_layer": -0.043}, "r2SCAN": {"vacuum_step_hafnia_less_silica_eV": -2.481, "slab_gap_eV": 3.551, "highest_filled_state_shares": {"Si": 0.02, "O": 0.95, "Hf": 0.0, "Dy": 0.02, "Ge": 0.01}, "lowest_empty_state_shares": {"Si": 0.0, "O": 0.39, "Hf": 0.61, "Dy": 0.0, "Ge": 0.0}, "threshold_shift_V": 1.007, "largest_force_left_eV_per_angstrom": 0.611, "dopants": {"Dy": {"effective_coordination_number": 5.23, "oxygen_bond_angstrom": 2.239, "share_of_its_oxygens_on_Si": 0.52, "share_of_its_oxygens_on_Hf": 0.48}, "Ge": {"effective_coordination_number": 4.34, "oxygen_bond_angstrom": 1.796, "share_of_its_oxygens_on_Si": 0.44, "share_of_its_oxygens_on_Hf": 0.11}}, "Si_O_Si_bridges": 40, "oxygens_on_one_Si": 16, "O_O_bonds": 0}, "structure_from_the_learned_potentials": {"cell_angstrom": [10.5, 10.5, 29.0], "elements": "Si Si O O O O O Si O O Si O O O Si O O O Si O O Si Si O O O O Si O O O O Si O Si O Si O Si O O O O O Si O Si Si Si O O Si Si O O O O O O Si O O O O O Si O Si Si O Si O O O O Hf O Hf Hf Hf O O O O O O Hf Hf Hf O O O Hf Hf Hf O O O O O Hf O O O O Hf Hf O O Hf O Hf O O O Hf Hf O O O Hf Hf O O Hf O Hf Hf O Hf O Hf O O O O O O O O O O O O O Dy Ge O O O Dy Ge O Dy O O Dy Dy O O Dy O O O O", "tags": "000111010100000011001001000110110001111011011111100000000101101100010110222122122112112112122112112122221111222212121212121111222122111111112222111111111111111111111", "positions_angstrom": [[7.484, 8.54, 6.088], [7.099, 0.85, 6.076], [1.597, 6.34, 5.745], [5.765, 0.194, 11.856], [3.318, 2.796, 12.485], [8.322, 10.473, 11.384], [4.735, 9.194, 8.754], [1.238, 8.027, 10.907], [6.748, 2.186, 5.21], [0.469, 0.252, 11.26], [2.865, 2.581, 6.212], [6.34, 3.605, 7.32], [8.898, 7.745, 6.134], [1.711, 3.65, 5.776], [1.023, 4.974, 6.387], [5.766, 0.5, 6.976], [2.735, 2.448, 16.307], [6.95, 2.351, 10.89], [5.43, 6.338, 5.851], [4.28, 2.982, 5.572], [3.658, 4.037, 10.062], [6.027, 9.98, 8.226], [9.657, 0.68, 7.906], [9.815, 2.609, 11.32], [5.428, 6.012, 7.466], [2.886, 7.628, 7.702], [1.308, 4.886, 7.989], [3.772, 4.225, 11.707], [1.213, 6.468, 10.349], [9.919, 5.189, 6.195], [6.724, 0.297, 9.381], [8.016, 4.428, 11.989], [6.574, 5.019, 8.103], [10.076, 2.051, 8.701], [5.82, 3.424, 5.779], [1.564, 2.679, 10.136], [6.952, 0.725, 10.896], [6.566, 9.698, 16.159], [10.373, 7.968, 16.312], [6.456, 7.503, 5.421], [3.892, 1.437, 10.308], [10.071, 4.576, 9.7], [7.07, 8.876, 7.636], [9.254, 9.246, 16.502], [6.736, 3.953, 11.099], [6.638, 4.736, 9.677], [9.123, 3.405, 12.63], [5.172, 8.897, 16.272], [9.718, 9.986, 10.653], [3.097, 2.569, 7.812], [2.08, 8.963, 5.616], [1.762, 10.338, 6.446], [2.645, 7.499, 6.097], [8.332, 1.097, 7.096], [2.472, 10.2, 7.89], [7.482, 9.965, 5.276], [10.321, 6.966, 8.146], [2.405, 8.754, 10.044], [4.007, 6.961, 5.408], [0.498, 5.781, 9.086], [2.986, 0.224, 12.828], [2.395, 1.121, 5.692], [9.459, 10.091, 9.046], [2.811, 5.3, 12.335], [0.201, 0.15, 6.776], [9.241, 6.435, 7.024], [7.943, 5.784, 7.716], [10.488, 3.013, 9.896], [3.154, 8.936, 8.624], [10.152, 8.421, 10.775], [3.106, 2.611, 9.485], [5.884, 4.93, 5.123], [5.607, 4.178, 21.86], [5.609, 7.679, 21.854], [8.134, 0.685, 22.054], [2.868, 5.658, 18.491], [8.131, 7.683, 22.051], [4.35, 0.679, 23.438], [2.428, 2.425, 18.173], [9.6, 4.181, 23.449], [2.88, 7.676, 22.044], [3.785, 5.578, 16.781], [9.138, 3.732, 18.555], [0.36, 0.692, 21.856], [10.339, 7.199, 14.938], [9.614, 6.025, 19.959], [4.352, 4.177, 23.443], [5.56, 4.338, 19.746], [7.621, 2.426, 17.876], [5.64, 2.431, 23.817], [2.603, 7.008, 14.722], [0.356, 4.179, 21.866], [9.6, 7.682, 23.438], [7.913, 9.702, 18.109], [0.148, 4.264, 19.761], [3.201, 2.425, 23.872], [6.64, 4.294, 18.097], [6.434, 2.452, 20.111], [0.392, 9.434, 23.8], [3.658, 0.887, 18.747], [1.768, 9.43, 22.333], [0.358, 7.678, 21.856], [2.884, 0.682, 22.047], [3.201, 9.427, 23.858], [1.378, 4.257, 18.161], [5.369, 0.563, 19.809], [5.67, 7.76, 19.664], [5.193, 1.612, 13.845], [8.45, 5.937, 23.871], [9.604, 0.683, 23.441], [5.611, 0.689, 21.858], [1.764, 2.429, 22.346], [0.755, 0.486, 14.454], [5.64, 9.43, 23.805], [4.414, 6.133, 19.663], [7.016, 5.931, 22.343], [0.025, 0.384, 16.24], [8.132, 4.182, 22.063], [9.58, 9.152, 19.346], [3.202, 5.932, 23.869], [0.076, 0.477, 19.776], [7.019, 9.434, 22.341], [1.161, 9.036, 16.389], [10.134, 7.053, 17.644], [3.011, 9.415, 18.238], [6.84, 5.964, 20.216], [4.349, 7.676, 23.433], [1.764, 5.926, 22.345], [8.453, 9.432, 23.869], [0.394, 7.607, 19.629], [0.39, 5.934, 23.817], [7.016, 2.433, 22.348], [1.509, 9.471, 20.114], [4.243, 9.281, 19.927], [6.48, 0.681, 18.189], [6.46, 2.504, 16.177], [4.774, 8.32, 17.787], [2.134, 7.586, 18.45], [6.808, 9.53, 20.165], [1.131, 2.366, 20.093], [8.452, 2.432, 23.877], [5.64, 5.93, 23.81], [0.392, 2.429, 23.82], [2.88, 4.178, 22.06], [3.805, 3.698, 18.999], [8.219, 5.863, 18.348], [4.321, 1.204, 12.24], [1.591, 5.823, 20.234], [8.848, 1.008, 18.994], [8.498, 2.261, 13.556], [4.54, 3.088, 15.287], [4.112, 6.293, 15.196], [1.549, 8.027, 12.484], [2.296, 9.223, 14.281], [8.79, 1.35, 16.435], [10.458, 4.084, 13.257], [1.213, 1.683, 12.567], [7.15, 1.07, 14.732], [7.222, 7.813, 18.282], [1.092, 0.721, 17.965], [1.093, 6.032, 13.395], [5.231, 7.66, 15.232], [4.779, 4.966, 14.384], [3.739, 9.724, 16.149], [5.39, 4.286, 11.907]]}, "structure_after_r2SCAN": {"cell_angstrom": [10.5, 10.5, 29.0], "elements": "Si Si O O O O O Si O O Si O O O Si O O O Si O O Si Si O O O O Si O O O O Si O Si O Si O Si O O O O O Si O Si Si Si O O Si Si O O O O O O Si O O O O O Si O Si Si O Si O O O O Hf O Hf Hf Hf O O O O O O Hf Hf Hf O O O Hf Hf Hf O O O O O Hf O O O O Hf Hf O O Hf O Hf O O O Hf Hf O O O Hf Hf O O Hf O Hf Hf O Hf O Hf O O O O O O O O O O O O O Dy Ge O O O Dy Ge O Dy O O Dy Dy O O Dy O O O O", "tags": "000111010100000011001001000110110001111011011111100000000101101100010110222122122112112112122112112122221111222212121212121111222122111111112222111111111111111111111", "positions_angstrom": [[7.484, 8.54, 6.088], [7.099, 0.85, 6.076], [1.597, 6.34, 5.745], [5.835, 0.26, 11.877], [3.318, 2.887, 12.403], [8.367, 10.49, 11.385], [4.735, 9.194, 8.754], [1.22, 8.052, 10.868], [6.748, 2.186, 5.21], [0.541, 0.232, 11.185], [2.865, 2.581, 6.212], [6.34, 3.605, 7.32], [8.898, 7.745, 6.134], [1.711, 3.65, 5.776], [1.023, 4.974, 6.387], [5.766, 0.5, 6.976], [3.018, 2.829, 16.017], [7.04, 2.36, 10.848], [5.43, 6.338, 5.851], [4.28, 2.982, 5.572], [3.689, 4.108, 9.997], [6.027, 9.98, 8.226], [9.657, 0.68, 7.906], [9.845, 2.576, 11.268], [5.428, 6.012, 7.466], [2.886, 7.628, 7.702], [1.308, 4.886, 7.989], [3.827, 4.291, 11.636], [1.196, 6.47, 10.36], [9.919, 5.189, 6.195], [6.736, 0.287, 9.381], [8.084, 4.418, 11.994], [6.574, 5.019, 8.103], [10.076, 2.051, 8.701], [5.82, 3.424, 5.779], [1.602, 2.715, 10.102], [7.007, 0.735, 10.876], [6.422, 9.86, 15.885], [10.211, 7.93, 15.929], [6.456, 7.503, 5.421], [3.964, 1.514, 10.284], [10.081, 4.578, 9.7], [7.07, 8.876, 7.636], [9.089, 9.176, 16.043], [6.808, 3.954, 11.082], [6.675, 4.747, 9.678], [9.213, 3.385, 12.582], [4.952, 9.235, 16.023], [9.747, 9.994, 10.638], [3.097, 2.569, 7.812], [2.08, 8.963, 5.616], [1.762, 10.338, 6.446], [2.645, 7.499, 6.097], [8.332, 1.097, 7.096], [2.472, 10.2, 7.89], [7.482, 9.965, 5.276], [10.321, 6.966, 8.146], [2.404, 8.753, 10.03], [4.007, 6.961, 5.408], [0.495, 5.785, 9.079], [3.078, 0.288, 12.752], [2.395, 1.121, 5.692], [9.46, 10.087, 9.039], [2.958, 5.421, 12.3], [0.201, 0.15, 6.776], [9.241, 6.435, 7.024], [7.943, 5.784, 7.716], [10.518, 3.019, 9.863], [3.154, 8.936, 8.624], [10.13, 8.414, 10.771], [3.145, 2.666, 9.455], [5.884, 4.93, 5.123], [5.511, 4.38, 21.528], [5.513, 7.881, 21.521], [8.038, 0.887, 21.722], [2.827, 5.886, 18.138], [8.035, 7.885, 21.719], [4.254, 0.88, 23.105], [2.417, 2.646, 17.782], [9.504, 4.383, 23.117], [2.784, 7.877, 21.712], [4.016, 5.861, 16.58], [9.106, 3.921, 18.21], [0.264, 0.893, 21.524], [10.159, 7.063, 14.627], [9.531, 6.211, 19.639], [4.256, 4.378, 23.11], [5.461, 4.549, 19.425], [7.582, 2.596, 17.664], [5.544, 2.632, 23.485], [2.415, 6.917, 14.671], [0.26, 4.381, 21.534], [9.504, 7.884, 23.106], [7.866, 9.904, 17.71], [0.115, 4.472, 19.406], [3.105, 2.626, 23.54], [6.554, 4.445, 17.795], [6.367, 2.656, 19.793], [0.296, 9.635, 23.468], [3.559, 1.137, 18.578], [1.672, 9.631, 22.001], [0.262, 7.879, 21.523], [2.788, 0.884, 21.714], [3.105, 9.628, 23.526], [1.344, 4.466, 17.792], [5.322, 0.771, 19.497], [5.636, 7.95, 19.322], [5.26, 1.829, 13.688], [8.354, 6.139, 23.538], [9.508, 0.885, 23.108], [5.515, 0.891, 21.526], [1.668, 2.631, 22.014], [0.828, 0.555, 14.275], [5.544, 9.632, 23.472], [4.337, 6.344, 19.368], [6.92, 6.133, 22.01], [-0.035, 0.287, 15.948], [8.036, 4.384, 21.731], [9.622, 9.404, 18.789], [3.106, 6.134, 23.536], [0.031, 0.73, 19.426], [6.923, 9.635, 22.009], [1.003, 8.993, 15.987], [10.067, 7.108, 17.332], [2.937, 9.648, 18.089], [6.773, 6.157, 19.878], [4.253, 7.878, 23.1], [1.668, 6.128, 22.013], [8.357, 9.634, 23.537], [0.302, 7.787, 19.259], [0.295, 6.135, 23.484], [6.92, 2.635, 22.016], [1.434, 9.672, 19.813], [4.208, 9.474, 19.646], [6.391, 0.868, 17.874], [6.669, 2.691, 15.864], [4.686, 8.488, 17.475], [2.048, 7.798, 18.133], [6.752, 9.713, 19.853], [1.066, 2.582, 19.76], [8.356, 2.633, 23.544], [5.544, 6.132, 23.477], [0.296, 2.63, 23.487], [2.785, 4.38, 21.728], [3.71, 3.928, 18.713], [8.134, 6.023, 18.013], [4.368, 1.303, 12.153], [1.523, 6.022, 19.892], [8.75, 1.256, 18.881], [8.634, 2.241, 13.526], [4.818, 3.462, 15.014], [4.1, 6.535, 14.934], [1.57, 8.064, 12.428], [2.369, 9.231, 14.116], [8.669, 1.127, 16.367], [10.589, 4.014, 13.158], [1.282, 1.731, 12.467], [7.136, 1.073, 14.491], [7.178, 8.003, 17.953], [1.058, 0.915, 17.58], [1.069, 6.017, 13.217], [4.68, 8.262, 14.718], [5.15, 5.415, 14.22], [3.564, 10.134, 16.094], [5.444, 4.236, 11.88]]}, "notes_on_the_results": {"known_limit": "Where our DFT code holds a lanthanide's 4f shell in the core, it uses pslibrary's PAW files with an added f projector. That projector was set by agreement with VASP, so a repeat in VASP isn't wholly independent. "}, "run_times": ["melt and quench of 2 cells with the learned potential PET-MAD, 64 runs (165 atoms): 2,456 to 5,057 s each on 4 vCPUs (AMD EPYC, Intel Xeon).", "r²SCAN relaxation in our DFT code, 128 runs (165 atoms): 150 to 1,393 s each on 16 vCPUs (AMD EPYC, Intel Xeon).", "HSE06 single point in our DFT code, 3 runs (165 atoms): 461 to 1,679 s each on 16 vCPUs (AMD EPYC, Intel Xeon)."]}